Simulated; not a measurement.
{"formula": "Ba2SiSe4", "space_group": "P2_1/m", "property": "point defect", "of": {"defect": "K on Ba's site", "site": ["Ba", "2e", 0.2956, 0.25, 0.5813]}, "method": {"name": "DD-RSH-CAM supercell at one k-point, with the atoms held where r²SCAN+rVV10 left them after a search in PBEsol, and corrected for its size", "program": "VASP 6.6.1, with our DFT code for the band gap and the permittivities, and pydefect 0.10.1 for the correction", "known_error": "Four deep acceptors' levels were 0.4 to 1.2 eV deeper than measured."}, "notes": ["Only the nearest neighbours are listed, so longer bonds may be left out.", "The remaining notes are on the crystal's structure and ground state.", "The gap in r²SCAN+rVV10 is typically 20 to 30% too narrow, by our tests."], "caution": "Some of these results are doubtful; see the notes after them.", "values": {"host_band_gap_eV": 3.82, "stable_charges": [0, -1], "further_charges_may_be_stable": true, "transition_levels": [{"charges": "0/-1", "above_valence_band_eV": 0.63, "below_conduction_band_eV": 3.19}]}, "structure": {"cell": {"a": 6.878, "b": 7.03, "c": 9.194, "beta": 109.24}, "sites": [["Ba", "2e", 0.2088, 0.25, 0.0415], ["Ba", "2e", 0.2956, 0.25, 0.5813], ["Si", "2e", 0.8007, 0.25, 0.2148], ["Se", "2e", 0.589, 0.25, 0.3595], ["Se", "2e", 0.6444, 0.25, 0.9534], ["Se", "4f", 0.0112, 0.5052, 0.277]], "relaxed_in": "r²SCAN+rVV10", "starting_structure": "a calculated one from the Materials Project"}, "ground_state": {"method": "r²SCAN+rVV10", "program": "our DFT code", "energy_above_hull_meV_per_atom": 0, "magnetic_order": "none"}, "notes_on_the_results": {"notes": ["Charges from +1 to −1 were calculated, in a supercell of 56 atoms whose images lie 11.8 Å apart. There, at one mean-value k-point, away from Γ, VASP relaxed nine defect structures with PBEsol, and then, with r²SCAN+rVV10, the best at each charge that the defect held. A relaxation stops, often at its first step in the second functional, once it is predicted to gain under 4 meV more in the first or 8 meV in the second, and that gain is counted. One that runs out of steps may have up to 50 meV left. The size correction (after Kumagai and Oba) uses a static permittivity of 10.3 to 18.2 by axis. Of two sites it is on the one that is lowest at a charge of −1, by 0.20 eV in PBEsol. Its other charges were started only there, and on another site its levels may differ.", "VASP then ran DD-RSH-CAM on two of the defect's structures and on the perfect cell, with the atoms held. Those are the states that were stable in r²SCAN or might become so, and the hybrid hasn't tested any other charge. The valence-band top is the perfect cell's highest level, moved by r²SCAN's step from its k-point to the true top, and the gap of 3.8 eV is DD-RSH-CAM's by our DFT code. DD-RSH-CAM's share of exact exchange falls from 100% at short range to 19% at long range, which is the inverse of the crystal's electronic permittivity, and is half way between at 0.4 Å.", "As the Fermi level rises through the gap, the defect's charge goes from 0 to −1. (0/−1) lies 0.63 eV above the valence-band top and 3.19 eV below the conduction-band bottom. No positive state was found to be stable in the gap (but no starting structure put a second hole into the first one's distortion).", "Counting from the valence-band top, the study from r²SCAN+rVV10's energies, in HSE06's gap of 3.2 eV, has (0/−1) at 0.68 eV. That puts (0/−1) 2.57 eV below HSE06's conduction-band bottom. That study's energy at a charge of 0 isn't plain r²SCAN's, whose self-interaction tends to spread a carrier. The trapped hole's energy is taken from its orbital, as calculated in the same structure without that carrier.", "At a charge of −1, it has 8 Se at 3.29 to 3.72 Å and 1 Si at 3.93 Å, where Ba had 8 Se at 3.31 to 3.61 Å and 1 Si at 3.92 Å. At a charge of 0, with one unpaired electron and 82% of the atoms' spin on three Se, it has 8 Se at 3.23 to 3.80 Å and 1 Si at 3.96 Å, where Ba had 8 Se at 3.31 to 3.61 Å and 1 Si at 3.92 Å.", "With self-interaction taken out, the study in r²SCAN traps a hole 0.68 eV from the valence-band top, at a charge of 0. Methods can differ by half an eV or more on such a carrier, even on one structure.", "The remaining notes are on the crystal's structure and ground state.", "Learned potentials relaxed some other structures of this formula and put them higher, and DFT didn't calculate them, so one may still be lower."]}, "run_times": {"this_property": ["Our DFT code, r²SCAN DFPT permittivity and Born charges with their ground state (14 atoms, 36 k-points, 96-point k-mesh for the density and further k-points of its own for the field's response): 99 s on 16 vCPUs (AMD EPYC).", "Our DFT code, RPA@r²SCAN dielectric matrix at one q-point with its ground state (14 atoms, 2 k-points, 1,751 empty bands, 150 eV screening cutoff): 60 s on 16 vCPUs (AMD EPYC).", "Our DFT code, DD-RSH-CAM single point (14 atoms, 24 k-points): 2.3 min on 16 vCPUs (AMD EPYC).", "Our DFT code, DD-RSH-CAM's screened stand-in single point with band energies (14 atoms, 24 k-points, bands at 1 k-point): 2.9 min on 16 vCPUs (AMD EPYC).", "Our DFT code, r²SCAN single point, 2 runs (14 atoms): 5 s (24 k-points) and 21 s (96 k-points) on 4 vCPUs.", "Our DFT code, r²SCAN single point with band energies, 4 runs (14 atoms): from 14 s (24 k-points, bands at 11 k-points) to 31 s (24 k-points, bands at 75 k-points) on 4 vCPUs, summing to 90 s.", "Our DFT code, HSE06 single point with band energies (14 atoms, 24 k-points, bands at 1 k-point): 2.8 min on 16 vCPUs (AMD EPYC).", "Our DFT code, r²SCAN DFPT Γ-point phonons, permittivity and Born charges with their ground state (14 atoms, 36 k-points, 96-point k-mesh for the density and further k-points of its own for the field's response): 2.9 min on 16 vCPUs (AMD EPYC).", "pydefect, finite-size charge corrections, 18 runs: 2 to 4 s each on 4 vCPUs (AMD EPYC), summing to 47 s.", "Its runs, timed or not, include those on the perfect crystal, and the semilocal search for the defect's structures."]}}